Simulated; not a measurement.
{"series": "Core levels after adsorption of ammonia and the methylamines on bare cubic TaN(100), distorted", "what_changes": "the number of methyl groups", "about": "These values are gathered from the members' own records, and the series may have further members that aren't given here. A pair of members is compared in the methods that have both. The methods disagree on it if two put it in opposite orders, each by more than any stated margin, and it's otherwise too close to tell if one is within that margin. Signs are counted likewise. A percentage is null where the mean size is within the margin. Agreement between methods doesn't show that they're right.", "quantities": [{"quantity": "N 1s binding energy from the Fermi level, in eV", "methods_and_checks": ["Plane-wave PAW DFT in VASP 6.6.1, as the difference of total energies with and without a core hole, corrected on a surface for the hole's periodic images. Each functional takes the same structure, which r²SCAN+rVV10 in our DFT code relaxed, mostly from a learned potential's proposal. Each element's binding energies are tied to one measured line, so the functionals' agreement on their size shows little, and it's their changes between members that test them. The runs have a frozen core, and on our test molecules r²SCAN's 2p shifts of Al, Si, P and S were on average 6 to 7% larger than all-electron PySCF's, by up to 0.6 eV, and some metals' were off by as large a share or more. A small shift whose initial- and final-state parts nearly cancel can be off by a larger one. A member with unlike atoms of an element gives the sort that its note names. Unless the quantity names an element, that atom can be of another element from one member to the next, as the one that binds comes first. Outside metals each face has its own zero, its vacuum level, so a change of binding energy between faces includes that of their potentials, and spectra wouldn't show it as it stands. Members can differ in their site and coverage, and their own records have the known errors."], "members": [{"member": "NH3", "note": "1s of N in NH3, bonded to 3 H, and to Ta of the surface; its own record has a doubt; its sort is unchecked against measurements. Here the slab is probably too thin or too distorted, so Ta's lines may be off by 0.8 eV, which can be most of a shift, and others are less sure.", "r²SCAN": 401.12, "RPBE": 400.99, "PBEsol": 400.96}, {"member": "HNMe2", "note": "1s of N in HNMe2, bonded to H and 2 C, and to Ta of the surface; its own record has a doubt; its sort is unchecked against measurements. Here the slab is probably too thin or too distorted, so Ta's lines may be off by 0.8 eV, which can be most of a shift, and others are less sure.", "r²SCAN": 401.19, "RPBE": 401.14, "PBEsol": 401.12}, {"member": "NMe3", "note": "1s of N in NMe3, bonded to 3 C, and to Ta of the surface; its own record has a doubt; its sort is unchecked against measurements. Here the slab is probably too thin or too distorted, so Ta's lines may be off by 0.8 eV, which can be most of a shift, and others are less sure. With a hole in every cell the work function is under 2 eV, so the species probably draws too many electrons.", "r²SCAN": 401.53, "RPBE": 401.47, "PBEsol": 401.47}], "agreement": {"margin": 0.1, "all methods": {"on_each_member's_sign": {"agree": 3, "disagree": 0}, "on_each_pair's_order": {"agree": 2, "disagree": 0, "too_close_to_tell": 1}}, "RPBE against r²SCAN": {"on_each_member's_sign": {"agree": 3, "disagree": 0}, "on_each_pair's_order": {"agree": 2, "disagree": 0, "too_close_to_tell": 1}, "mean_difference": -0.08, "mean_absolute_difference_as_percent_of_the_mean_size": 0.0, "mean_absolute_difference_in_changes_between_members_as_percent_of_their_mean_size": 19.5}, "PBEsol against r²SCAN": {"on_each_member's_sign": {"agree": 3, "disagree": 0}, "on_each_pair's_order": {"agree": 2, "disagree": 0, "too_close_to_tell": 1}, "mean_difference": -0.0967, "mean_absolute_difference_as_percent_of_the_mean_size": 0.0, "mean_absolute_difference_in_changes_between_members_as_percent_of_their_mean_size": 24.4}}}, {"quantity": "shift of the named atom's line from the free molecule's, in eV", "methods_and_checks": ["Plane-wave PAW DFT in VASP 6.6.1, as the difference of total energies with and without a core hole, corrected on a surface for the hole's periodic images. Each functional takes the same structure, which r²SCAN+rVV10 in our DFT code relaxed, mostly from a learned potential's proposal. Each element's binding energies are tied to one measured line, so the functionals' agreement on their size shows little, and it's their changes between members that test them. The runs have a frozen core, and on our test molecules r²SCAN's 2p shifts of Al, Si, P and S were on average 6 to 7% larger than all-electron PySCF's, by up to 0.6 eV, and some metals' were off by as large a share or more. A small shift whose initial- and final-state parts nearly cancel can be off by a larger one. A member with unlike atoms of an element gives the sort that its note names. Unless the quantity names an element, that atom can be of another element from one member to the next, as the one that binds comes first. Outside metals each face has its own zero, its vacuum level, so a change of binding energy between faces includes that of their potentials, and spectra wouldn't show it as it stands. Members can differ in their site and coverage, and their own records have the known errors."], "members": [{"member": "NH3", "note": "1s of N in NH3, bonded to 3 H, and to Ta of the surface; counted from free NH3's N bonded to 3 H; its own record has a doubt; its sort is unchecked against measurements. Here the slab is probably too thin or too distorted, so Ta's lines may be off by 0.8 eV, which can be most of a shift, and others are less sure.", "r²SCAN": -1.12, "RPBE": -1.35, "PBEsol": -1.07}, {"member": "HNMe2", "note": "1s of N in HNMe2, bonded to H and 2 C, and to Ta of the surface; counted from free HNMe2's N bonded to H and 2 C; its own record has a doubt; its sort is unchecked against measurements. Here the slab is probably too thin or too distorted, so Ta's lines may be off by 0.8 eV, which can be most of a shift, and others are less sure.", "r²SCAN": -0.39, "RPBE": -0.52, "PBEsol": -0.36}, {"member": "NMe3", "note": "1s of N in NMe3, bonded to 3 C, and to Ta of the surface; counted from free NMe3's N bonded to 3 C; its own record has a doubt; its sort is unchecked against measurements. Here the slab is probably too thin or too distorted, so Ta's lines may be off by 0.8 eV, which can be most of a shift, and others are less sure. With a hole in every cell the work function is under 2 eV, so the species probably draws too many electrons.", "r²SCAN": 0.06, "RPBE": -0.09, "PBEsol": 0.04}], "agreement": {"margin": 0.1, "all methods": {"on_each_member's_sign": {"agree": 2, "disagree": 0, "too_close_to_tell": 1}, "on_each_pair's_order": {"agree": 3, "disagree": 0}}, "RPBE against r²SCAN": {"on_each_member's_sign": {"agree": 2, "disagree": 0, "too_close_to_tell": 1}, "on_each_pair's_order": {"agree": 3, "disagree": 0}, "mean_difference": -0.17, "mean_absolute_difference_as_percent_of_the_mean_size": 32.5, "mean_absolute_difference_in_changes_between_members_as_percent_of_their_mean_size": 8.5}, "PBEsol against r²SCAN": {"on_each_member's_sign": {"agree": 2, "disagree": 0, "too_close_to_tell": 1}, "on_each_pair's_order": {"agree": 3, "disagree": 0}, "mean_difference": 0.02, "mean_absolute_difference_as_percent_of_the_mean_size": 6.4, "mean_absolute_difference_in_changes_between_members_as_percent_of_their_mean_size": 5.9}}}, {"quantity": "shift from the substrate's own line, of a surface atom that the species has changed, in eV", "methods_and_checks": ["Plane-wave PAW DFT in VASP 6.6.1, as the difference of total energies with and without a core hole, corrected on a surface for the hole's periodic images. Each functional takes the same structure, which r²SCAN+rVV10 in our DFT code relaxed, mostly from a learned potential's proposal. Each element's binding energies are tied to one measured line, so the functionals' agreement on their size shows little, and it's their changes between members that test them. The runs have a frozen core, and on our test molecules r²SCAN's 2p shifts of Al, Si, P and S were on average 6 to 7% larger than all-electron PySCF's, by up to 0.6 eV, and some metals' were off by as large a share or more. A small shift whose initial- and final-state parts nearly cancel can be off by a larger one. A member with unlike atoms of an element gives the sort that its note names. Unless the quantity names an element, that atom can be of another element from one member to the next, as the one that binds comes first. Outside metals each face has its own zero, its vacuum level, so a change of binding energy between faces includes that of their potentials, and spectra wouldn't show it as it stands. Members can differ in their site and coverage, and their own records have the known errors."], "members": [{"member": "NH3", "note": "4f7/2 of surface Ta bonded to 5 N, and to N of the species; its own record has a doubt; its sort is unchecked against measurements. Here the slab is probably too thin or too distorted, so Ta's lines may be off by 0.8 eV, which can be most of a shift, and others are less sure.", "r²SCAN": -0.13, "RPBE": -0.17, "PBEsol": -0.17}, {"member": "HNMe2", "note": "4f7/2 of surface Ta bonded to 5 N, and to N of the species; its own record has a doubt; its sort is unchecked against measurements. Here the slab is probably too thin or too distorted, so Ta's lines may be off by 0.8 eV, which can be most of a shift, and others are less sure.", "r²SCAN": -0.11, "RPBE": -0.14, "PBEsol": -0.15}, {"member": "NMe3", "note": "4f7/2 of surface Ta bonded to 5 N, and to N of the species; its own record has a doubt; its sort is unchecked against measurements. Here the slab is probably too thin or too distorted, so Ta's lines may be off by 0.8 eV, which can be most of a shift, and others are less sure.", "r²SCAN": -0.09, "RPBE": -0.13, "PBEsol": -0.13}], "agreement": {"margin": 0.1, "all methods": {"on_each_member's_sign": {"agree": 2, "disagree": 0, "too_close_to_tell": 1}, "on_each_pair's_order": {"agree": 0, "disagree": 0, "too_close_to_tell": 3}}, "RPBE against r²SCAN": {"on_each_member's_sign": {"agree": 2, "disagree": 0, "too_close_to_tell": 1}, "on_each_pair's_order": {"agree": 0, "disagree": 0, "too_close_to_tell": 3}, "mean_difference": -0.0367, "mean_absolute_difference_as_percent_of_the_mean_size": 33.3, "mean_absolute_difference_in_changes_between_members_as_percent_of_their_mean_size": null}, "PBEsol against r²SCAN": {"on_each_member's_sign": {"agree": 2, "disagree": 0, "too_close_to_tell": 1}, "on_each_pair's_order": {"agree": 0, "disagree": 0, "too_close_to_tell": 3}, "mean_difference": -0.04, "mean_absolute_difference_as_percent_of_the_mean_size": 36.4, "mean_absolute_difference_in_changes_between_members_as_percent_of_their_mean_size": null}}}, {"quantity": "C 1s binding energy from the Fermi level, in eV", "methods_and_checks": ["Plane-wave PAW DFT in VASP 6.6.1, as the difference of total energies with and without a core hole, corrected on a surface for the hole's periodic images. Each functional takes the same structure, which r²SCAN+rVV10 in our DFT code relaxed, mostly from a learned potential's proposal. Each element's binding energies are tied to one measured line, so the functionals' agreement on their size shows little, and it's their changes between members that test them. The runs have a frozen core, and on our test molecules r²SCAN's 2p shifts of Al, Si, P and S were on average 6 to 7% larger than all-electron PySCF's, by up to 0.6 eV, and some metals' were off by as large a share or more. A small shift whose initial- and final-state parts nearly cancel can be off by a larger one. A member with unlike atoms of an element gives the sort that its note names. Unless the quantity names an element, that atom can be of another element from one member to the next, as the one that binds comes first. Outside metals each face has its own zero, its vacuum level, so a change of binding energy between faces includes that of their potentials, and spectra wouldn't show it as it stands. Members can differ in their site and coverage, and their own records have the known errors."], "members": [{"member": "HNMe2", "note": "1s of C in HNMe2, bonded to 3 H and N; its own record has a doubt; its sort is unchecked against measurements. Here the slab is probably too thin or too distorted, so Ta's lines may be off by 0.8 eV, which can be most of a shift, and others are less sure.", "r²SCAN": 287.02, "RPBE": 286.88, "PBEsol": 286.75}, {"member": "NMe3", "note": "1s of C in NMe3, bonded to 3 H and N; its own record has a doubt; its sort is unchecked against measurements. Here the slab is probably too thin or too distorted, so Ta's lines may be off by 0.8 eV, which can be most of a shift, and others are less sure. With a hole in every cell the work function is under 2 eV, so the species probably draws too many electrons.", "r²SCAN": 286.86, "RPBE": 286.74, "PBEsol": 286.62}], "agreement": {"margin": 0.1, "all methods": {"on_each_member's_sign": {"agree": 2, "disagree": 0}, "on_each_pair's_order": {"agree": 1, "disagree": 0}}, "RPBE against r²SCAN": {"on_each_member's_sign": {"agree": 2, "disagree": 0}, "on_each_pair's_order": {"agree": 1, "disagree": 0}, "mean_difference": -0.13, "mean_absolute_difference_as_percent_of_the_mean_size": 0.0, "mean_absolute_difference_in_changes_between_members_as_percent_of_their_mean_size": 12.5}, "PBEsol against r²SCAN": {"on_each_member's_sign": {"agree": 2, "disagree": 0}, "on_each_pair's_order": {"agree": 1, "disagree": 0}, "mean_difference": -0.255, "mean_absolute_difference_as_percent_of_the_mean_size": 0.1, "mean_absolute_difference_in_changes_between_members_as_percent_of_their_mean_size": 18.7}}}]}